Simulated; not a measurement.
{"formula": "Ga2UBr6", "space_group": "P2_1/c", "property": "effective masses", "method": {"name": "r²SCAN+U without spin–orbit coupling or phonons, as the bare bands' conductivity masses, averaged over each edge's carriers at 300 K", "program": "The DFT code and BoltzTraP2 26.3.1"}, "notes": ["A carrier's mass is the harmonic mean over directions.", "The distance to the next band is the least at one k-point, among the states within 0.1 eV of the edge.", "A density-of-states mass is that of one band with both spins which would hold as many carriers.", "The moments are held in their order, which a real crystal may have lost at 300 K. Another order, even of nearly the same energy, can halve or double a heavy mass.", "Values are capped at 50 mₑ. A heavier mass is only rough, and the interpolation's noise can make it far too light.", "These masses can depend strongly on the U, and with the same U two codes differed by a quarter in one of our tests. Real carriers in such a crystal may hop as small polarons, which are left out.", "In reality an actinide's 5f bands are much changed by spin–orbit coupling and by correlation, which are left out, so the figures for any edge that is made of them are only a rough guide.", "Coordinates of k are in the reciprocal axes of the conventional cell.", "The remaining notes are on the crystal's structure and ground state.", "The ground state's moments on uranium are the spins alone, without the orbital moments that spin–orbit coupling brings. The real moments on uranium, and their order, may be quite different, or they may vanish.", "In our tests on UO₂, CeO₂ and CeF₃, the gap in r²SCAN+U was about 1 to 3 eV too narrow (against the measured gaps in Chen and Kaltsoyannis, J. Phys. Chem. C 126, 11426, 2022; Lukens et al., Chemical Science, 2023; and Itoh et al., Journal of Luminescence, 2009).", "r²SCAN+U can choose the wrong magnetic order, or give one to a crystal that really has none."], "caution": "Some of these results are doubtful; see the notes after them.", "structure": {"cell": {"a": 7.418, "b": 7.968, "c": 12.464, "beta": 121.41}, "sites": [["Ga", "4e", 0.3308, 0.1127, 0.8021], ["U", "2a", 0, 0, 0], ["Br", "4e", 0.1023, 0.0378, 0.2469], ["Br", "4e", 0.2379, 0.7086, 0.0676], ["Br", "4e", 0.3665, 0.1792, 0.0479]], "relaxed_in": "r²SCAN+U (U = 1 eV on uranium)", "starting_structure": "a calculated one from the Alexandria database"}, "values": {"electron_mass_mₑ": 35, "electron_masses_by_direction_mₑ": {"along a": 18, "along b": 37, "normal to the ab plane": "over 50"}, "electron_density_of_states_mass_mₑ": 13, "effective_density_of_conduction_states_at_300_K_per_cm3": 1.1e+21, "conduction_bottom_at": "zone-boundary point k = (0.5, 0.5, 0)", "distance_to_the_next_conduction_band_of_its_spin_eV": 0.0, "distance_to_the_conduction_bottom_of_the_other_spin_eV": 1.03, "hole_mass_mₑ": 3.7, "hole_masses_by_direction_mₑ": {"at 6° from the normal to the bc plane": 1.8, "at 6° from c": 7.8, "along b": 8.3}, "hole_density_of_states_mass_mₑ": 4.6, "effective_density_of_valence_states_at_300_K_per_cm3": 2.5e+20, "valence_top_at": "zone-boundary point k = (0.5, 0, 0)", "distance_to_the_next_valence_band_of_its_spin_eV": 0.0, "distance_to_the_valence_top_of_the_other_spin_eV": 0.11}, "ground_state": {"method": "r²SCAN+U", "program": "dft", "energy_above_hull_meV_per_atom": 98, "magnetic_order": "ferromagnetic", "kind_of_order_is_decided_in_this_method": false}, "notes_on_the_results": {"notes": ["Electrons, whose edge lies at the zone-boundary point k = (0.5, 0.5, 0): 17.6 mₑ along a, 36.7 along b and 380 normal to the ab plane, with a harmonic mean of 34.6. Their density-of-states mass, that of one band with both spins which would hold as many carriers as all their valleys do, is 12.6 mₑ. Two bands of one spin meet at the edge, to within 5 meV. The other spin's edge lies about 1.03 eV higher.", "The gap of these bands, 1.53 eV, is well under HSE06's, 2.62, so their edges may be other states than the real ones, or have other shapes.", "The remaining notes are on the crystal's structure and ground state.", "The magnetic order is undecided, since the lowest states are too close to rank with confidence. The spins lie 7.4 Å or more apart and hardly couple, so they would be paramagnetic at all but the lowest temperatures.", "The gap depends on the order: in r²SCAN+U and on the same k-points, another state, with opposed spins and no net moment, has a gap that is 0.06 eV wider."], "on_the_method": {"known_error": "We have no test on magnets or on bands as narrow as its electrons' and holes', whose masses depend strongly on the functional and the U, and whose real carriers often hop as small polarons."}}, "run_times": {"this_property": ["r²SCAN+U single point with band energies, 6 runs (18 atoms, 72 k-points, spin-polarised): from 35 s (bands at 32 k-points) to 3.2 min (bands at 226 k-points) on 16 vCPUs, summing to 11 min.", "BoltzTraP2, band interpolation and Boltzmann transport (18 atoms, 15 bands, 555 irreducible k-points): 19 s on 4 vCPUs (AMD EPYC).", "Together these used 2.9 vCPU-hours."]}}